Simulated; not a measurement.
{"formula": "Ge2SeS", "space_group": "P2_1/m", "property": "point defect", "of": {"defect": "Ga on Ge's site", "site": ["Ge", "2e", 0.3631, 0.25, 0.8847]}, "method": {"name": "DD-RSH-CAM supercell at one k-point, with the atoms held where r²SCAN+rVV10 left them after a search in PBEsol, and corrected for its size", "program": "VASP 6.6.1, with our DFT code for the band gap and the permittivities, and pydefect 0.10.1 for the correction", "known_error": "Seventeen donors' levels were 0.19 eV from measured ones on average, but the six deeper than 0.1 eV were 0.4 off and the worst 1.7."}, "notes": ["Only the nearest neighbours are listed, so longer bonds may be left out.", "The remaining notes are on the crystal's structure and ground state.", "The gap in r²SCAN+rVV10 is typically 20 to 30% too narrow, by our tests."], "caution": "Some of these results are doubtful; see the notes after them.", "values": {"host_band_gap_eV": 1.5, "stable_charges": [1, 0, -1], "transition_levels": [{"charges": "+1/0", "above_valence_band_eV": 0.5, "below_conduction_band_eV": 1.0}, {"charges": "0/-1", "above_valence_band_eV": 0.52, "below_conduction_band_eV": 0.98}]}, "structure": {"cell": {"a": 4.499, "b": 3.708, "c": 10.725, "beta": 90.54}, "sites": [["Ge", "2e", 0.1103, 0.25, 0.3669], ["Ge", "2e", 0.3631, 0.25, 0.8847], ["Se", "2e", 0.5082, 0.25, 0.6536], ["S", "2e", 0.9856, 0.25, 0.1462]], "relaxed_in": "r²SCAN+rVV10", "starting_structure": "an ordered model of a disordered alloy, made by putting other elements into a structure from the Materials Project or the Crystallography Open Database and relaxing it with the learned potential PET-OMat"}, "ground_state": {"method": "r²SCAN+rVV10", "program": "our DFT code", "energy_above_hull_meV_per_atom": 30, "magnetic_order": "none"}, "repeats": [{"of": "the study of a defect in DD-RSH-CAM", "report": ["Our DFT code repeated one DD-RSH-CAM run for each charge that counts, on the structure that was picked from VASP's runs, with its own PAW files. Counting from the valence-band top, it has (+1/0) at 0.44 eV (0.50 eV); (0/−1) at 0.50 eV (0.52 eV). VASP's values are in brackets. The gap, the step from the supercell's k-point to the true valence-band top and the permittivity weren't repeated. Our DFT code's orbitals weren't examined, so VASP's runs decide which states count."], "run_times": {"this_calculation": ["Our DFT code, DD-RSH-CAM single point, 4 runs (48 atoms, 1 k-point): from 2.9 min (charged cell) to 7.9 min (spin-polarised) on 16 vCPUs (AMD EPYC), summing to 18 min.", "pydefect, finite-size charge corrections, 2 runs: 3 s each on 4 vCPUs (AMD EPYC).", "Our DFT code, r²SCAN+rVV10 single point with band energies (8 atoms, 120 k-points, bands at 26 k-points): 14 s on 4 vCPUs (AMD EPYC).", "Together these used 4.7 vCPU-hours."]}}], "notes_on_the_results": {"notes": ["Charges from +1 to −1 were calculated, in a supercell of 48 atoms whose images lie 9.7 Å apart. There, at one mean-value k-point, away from Γ, VASP relaxed eight defect structures with PBEsol, and then, with r²SCAN+rVV10, the best at each charge that the defect held. A relaxation stops, often at its first step in the second functional, once it is predicted to gain under 4 meV more in the first or 8 meV in the second, and that gain is counted. One that runs out of steps may have up to 50 meV left. The size correction (after Kumagai and Oba) uses a static permittivity of 17 to 22 by axis. Of two sites it is on the one that is lowest at a charge of −1, by 0.20 eV in PBEsol. Its other charges were started only there, and on another site its levels may differ.", "VASP then ran DD-RSH-CAM on three of the defect's structures and on the perfect cell, with the atoms held. Those are the states that were stable in r²SCAN or might become so, and the hybrid hasn't tested any other charge. The valence-band top is the perfect cell's highest level, moved by r²SCAN's step from its k-point to the true top, and the gap of 1.5 eV is DD-RSH-CAM's by our DFT code. DD-RSH-CAM's share of exact exchange falls from 100% at short range to 8% at long range, which is the inverse of the crystal's electronic permittivity, and is half way between at 0.4 Å.", "As the Fermi level rises through the gap, the defect's charge goes from +1 to 0, then −1. (+1/0) lies 0.50 eV above the valence-band top and 1.00 eV below the conduction-band bottom. (0/−1) lies 0.52 eV above the valence-band top and 0.98 eV below the conduction-band bottom.", "Counting from the valence-band top, the study from r²SCAN+rVV10's energies, in HSE06's gap of 1.5 eV, has (+1/0) at 0.28 eV; (0/−1) at 0.47 eV. That puts (+1/0) 1.26 eV and (0/−1) 1.08 eV below HSE06's conduction-band bottom. Not all of that study's levels are settled.", "At a charge of −1, it has 3 S at 2.52 to 3.05 Å, 1 Se at 2.67 Å and 2 Ge at 2.79 to 2.91 Å, where Ge had 2 S at 2.45 Å and 1 Se at 2.57 Å, and lies 0.4 Å off the site. At a charge of 0, with one unpaired electron, it has 2 S at 2.43 to 2.46 Å and 1 Se at 2.56 Å, where Ge had 2 S at 2.45 Å and 1 Se at 2.57 Å. At a charge of +1, it has 3 S at 2.38 to 2.63 Å and 1 Se at 2.56 Å, where Ge had 2 S at 2.45 Å and 1 Se at 2.57 Å, and lies 0.7 Å off the site, and one Se atom has moved 0.7 Å towards the defect's site.", "The charge 0 is stable by only 0.01 eV, which is within this method's error, so it may not be stable at all."]}, "run_times": {"this_property": ["Our DFT code, r²SCAN DFPT permittivity and Born charges with their ground state (8 atoms, 120 k-points, 360-point k-mesh for the density and further k-points of its own for the field's response): 80 s on 16 vCPUs (AMD EPYC).", "Our DFT code, RPA@r²SCAN dielectric matrix at one q-point with its ground state (8 atoms, 4 k-points, 746 empty bands, 150 eV screening cutoff): 14 s on 16 vCPUs (AMD EPYC).", "Our DFT code, DD-RSH-CAM single point (8 atoms, 96 k-points): 49 s on 16 vCPUs (AMD EPYC).", "Our DFT code, DD-RSH-CAM's screened stand-in single point with band energies (8 atoms, 96 k-points, bands at 4 k-points): 2.0 min on 16 vCPUs (AMD EPYC).", "Our DFT code, r²SCAN single point, 2 runs (8 atoms): 7 s (60 k-points) and 12 s (200 k-points) on 4 vCPUs (AMD EPYC).", "Our DFT code, r²SCAN single point with band energies, 3 runs (8 atoms): from 6 s (60 k-points, bands at 24 k-points) to 16 s (60 k-points, bands at 110 k-points) on 4 vCPUs (AMD EPYC), summing to 33 s.", "Our DFT code, HSE06 single point with band energies (8 atoms, 96 k-points, bands at 4 k-points): 1.8 min on 16 vCPUs (AMD EPYC).", "Our DFT code, r²SCAN DFPT Γ-point phonons, permittivity and Born charges with their ground state (8 atoms, 120 k-points, 360-point k-mesh for the density and further k-points of its own for the field's response): 2.0 min on 16 vCPUs (AMD EPYC).", "pydefect, finite-size charge corrections, 9 runs: 2 to 3 s each on 4 vCPUs, summing to 20 s.", "Its runs, timed or not, include those on the perfect crystal, and the semilocal search for the defect's structures."]}}